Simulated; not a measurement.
{"material": "amorphous In₅₂Si₂₈W₂₀ oxide", "nominal_atomic_percent": {"In": 17.69, "O": 65.99, "Si": 9.52, "W": 6.8}, "how_its_cells_were_made": "The learned potential PET-MAD-S 1.6 cooled 6 melts of about 102 atoms (starting temperature 3500 to 4100 K) at 76 to 91 K/ps, with its pressure corrected to DFT's, to 45% of their starting temperature, and then to 300 K in a few ps. VASP, in r²SCAN+rVV10 without spin, then relaxed each glass's atoms and volume at 0 K. Springs kept the hot anions from pairing. So fast a quench leaves more disorder than a real glass has, and the composition may really crystallise or unmix.", "cell": "Number 1 of 5. One cell's values scatter about the glass's.", "atoms_in_the_cell": {"In": 18, "O": 66, "Si": 9, "W": 7}, "structure": {"method": "A learned potential's quench, last relaxed in r²SCAN+rVV10 by our DFT code.", "cubic_cell_side_angstrom": 11.141, "positions_angstrom": {"In": [[6.47, 10.42, 2.76], [2.7, 7.54, 5.52], [8.91, 4.69, 9.08], [8.55, 5.12, 5.99], [5.78, 10.7, 9.64], [2.48, 1.17, 7.74], [3.79, 5.26, 3.5], [4.51, 8.22, 0.89], [11.04, 3.03, 6.28], [2.65, 9.52, 9.6], [9.21, 7.75, 3.11], [6.25, 4.83, 1.01], [8.14, 8.54, 7.75], [11.1, 7.0, 8.38], [2.61, 2.32, 2.29], [10.41, 0.59, 1.38], [6.36, 6.93, 4.33], [0.16, 8.86, 0.47]], "O": [[9.6, 2.23, 2.43], [1.49, 5.47, 8.18], [5.84, 1.59, 9.9], [0.01, 10.38, 5.83], [5.63, 6.67, 0.1], [1.06, 8.04, 6.74], [3.71, 5.93, 6.71], [7.8, 9.94, 9.5], [3.57, 0.3, 9.32], [1.42, 10.42, 8.0], [5.92, 10.84, 7.56], [9.89, 9.68, 3.64], [1.06, 6.06, 0.82], [7.17, 8.44, 2.96], [3.76, 1.05, 6.08], [7.84, 7.96, 11.14], [3.12, 2.85, 9.1], [4.62, 9.15, 10.24], [9.13, 0.69, 8.22], [3.71, 9.22, 6.44], [5.8, 5.29, 2.95], [9.43, 2.86, 10.08], [8.25, 0.47, 3.51], [10.95, 6.74, 3.56], [0.9, 8.29, 9.83], [6.46, 8.43, 6.21], [6.78, 10.39, 0.67], [8.34, 6.52, 4.53], [9.21, 3.62, 7.33], [6.03, 1.54, 2.97], [9.14, 6.46, 7.7], [9.39, 9.97, 0.69], [7.54, 5.4, 10.45], [10.2, 8.99, 7.92], [8.44, 10.21, 6.07], [2.41, 9.15, 0.77], [4.35, 7.13, 4.35], [10.11, 1.51, 5.14], [0.66, 2.36, 1.42], [4.9, 4.92, 8.5], [3.42, 1.36, 0.64], [0.32, 4.02, 3.4], [3.52, 3.08, 4.0], [4.36, 9.76, 2.31], [7.51, 3.31, 1.6], [4.63, 3.53, 6.22], [0.66, 10.34, 1.9], [2.49, 0.47, 3.26], [10.04, 7.3, 1.13], [2.79, 4.31, 1.77], [10.95, 0.43, 10.47], [10.41, 5.8, 10.07], [6.72, 7.42, 8.78], [1.98, 2.81, 6.18], [4.82, 3.65, 0.08], [3.26, 7.54, 8.72], [3.41, 6.69, 1.73], [2.12, 8.87, 3.82], [6.42, 5.48, 6.22], [1.98, 5.72, 4.55], [10.76, 4.99, 5.62], [5.61, 10.61, 4.63], [7.78, 3.38, 4.48], [3.07, 5.47, 10.48], [10.07, 4.57, 1.25], [0.47, 2.06, 8.13]], "Si": [[6.92, 6.92, 10.27], [0.41, 5.46, 4.26], [2.58, 5.62, 0.87], [10.74, 3.38, 2.11], [0.4, 9.5, 7.12], [3.49, 2.57, 5.56], [10.63, 5.92, 0.53], [5.05, 4.95, 6.85], [7.99, 9.58, 11.08]], "W": [[7.62, 2.32, 3.09], [9.57, 10.9, 4.93], [10.24, 1.52, 9.21], [3.18, 5.82, 8.66], [2.49, 9.99, 2.54], [4.22, 2.21, 10.38], [5.35, 9.86, 6.2]]}}, "density": {"method": "The volume that VASP's r²SCAN+rVV10 gave after the learned potential's quench.", "known_error": "It was 4% from the measured density (root mean square) in 45 oxide glasses and dense films.", "g_per_cm3": 5.6}, "thermal_conductivity": {"method": "Calculated by the harmonic theory of Allen and Feldman, in r²SCAN+rVV10 without spin, by our plane-wave PAW DFT code. That relaxed the cell's atoms again at its volume, to 0.003 eV/Å, and found its force constants by perturbation theory, at 500 eV and Γ. They were interpolated to 4×4×4 wavevectors, with the long-ranged forces of the Born charges. A mode's diffusivity sums its couplings to the others by the heat flux, and we gave that sum's delta function a Gaussian's standard deviation of 1.1 meV, which is four spacings of the lower half of the modes. The modes have Bose–Einstein statistics, and the structure is frozen at every temperature. Anharmonicity, the long free paths of sound waves, any electrons' heat and a film's interfaces are left out.", "known_error": "It usually reads low, and it failed its check on films. For about 55 bulk oxide glasses at room temperature, it gave a median 0.8 of the measured value, and 0.65 to 1.1 for eight in ten. About a quarter of those were measured as diffusivities, which we multiplied by our own heat capacities. For 19 oxide and nitride films the median was 0.8 too, but that range was 0.5 to 1.6, and it predicted the changes between one laboratory's films no better than assuming none. In–Zn and In–Ga–Zn oxides read 0.45 to 0.75, and no oxide of Hf or Zr could be checked. Other temperatures are nearly unchecked, and the cold values can be much lower still, as Si₃N₄'s was at 100 K.", "cautions": ["Some of these results are doubtful; see the notes after them."], "at_300_k_w_per_m_k": 0.583, "along_x_y_and_z_at_300_k_w_per_m_k": [0.58, 0.599, 0.569], "by_temperature_w_per_m_k": {"100 K": 0.362, "150 K": 0.454, "200 K": 0.513, "250 K": 0.554, "300 K": 0.583, "400 K": 0.621, "500 K": 0.644, "600 K": 0.658}, "notes_on_the_results": {"cautions": ["In this cell, some interpolated modes away from Γ are imaginary, and are left out."]}}, "dielectric_response": {"method": "Perturbation theory in r²SCAN+rVV10 by our DFT code, on a shifted 2×2×2 mesh, with the ions' part from the harmonic modes at Γ. One soft mode can dominate that part in a cell.", "known_error": "These weren't themselves checked against measurements. In 356 oxide cells both constants were a median 2% above those of a method in VASP, whose static constant erred by about 25% against measured oxides. That one was 1.6 to 1.8 times too high for five of nine films with much La or Zr, and only 0.4 to 0.6 of the four highest measured constants, those of Nb₂O₅, SrTa₂O₆, LaLuO₃ and a bismuth borate.", "electronic_dielectric_constant": 3.47, "static_dielectric_constant": 11.7, "mean_born_charges_e": {"In": 3.39, "O": -1.87, "Si": 3.34, "W": 4.65}}, "notes_on_the_results": {"remarks": ["One melt gave no relaxation. The relaxation stalled."]}, "run_times": ["r²SCAN+rVV10 relaxation, perturbation theory with a field and Allen–Feldman sums in our DFT code (100 atoms): 646 s on 16 vCPUs (AMD EPYC)."]}